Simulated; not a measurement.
{"formula": "Ta3Nb2Ir", "space_group": "Cmmm", "property": "relaxed structure and formation energy", "method": {"name": "r²SCAN", "program": "our DFT code", "known_error": "On alloys and other crystals with few anions or none in our tests, it missed measured formation enthalpies by 0.05 eV per atom and volumes by 1.5% on average. Its competing phases and elements may have used any of our builds. Put on one zero, their energies agreed within 0.13 meV per atom in nine of ten, but about one magnetic run in fifty ended in another state."}, "notes": ["The values with spin–orbit coupling rest on a further run, with no atom moved. All the others leave it out. In our tests on six compounds, our DFT code and VASP differed by 0.01 eV per atom on average in the coupling's effect on the formation energy.", "The hull is built from a list of measured and predicted phases of these elements, in the same method. Most of those were relaxed by a learned potential and then loosely by DFT, which in a few left the potential's cell as it was.", "In our tests the cohesive energies of 22 transition metals missed by 0.4 eV per atom on average, and a compound carries its elements' errors in proportion.", "The states at the Fermi level are averaged over about 0.1 eV.", "A label such as Ta1 counts that element's sites, in the structure's order.", "The formation energy is relative to bcc Ta, bcc Nb and fcc Ir.", "Our list of phases has no other structure of this formula, so none was compared."], "values": {"formation_energy_eV_per_atom": -0.318, "energy_above_hull_meV_per_atom": 44, "cohesive_energy_eV_per_atom": 7.63, "band_gap_eV": 0.0, "states_at_fermi_level_per_eV_per_atom": 0.48, "unenhanced_sommerfeld_coefficient_mJ_per_K2_per_mol_of_atoms": 1.12, "density_g_per_cm3": 14.83, "volume_Å3_per_atom": 17.19, "magnetic_order": "none", "formation_energy_with_spin_orbit_eV_per_atom": -0.33, "band_gap_with_spin_orbit_eV": 0.0, "states_at_fermi_level_with_spin_orbit_per_eV_per_atom": 0.48, "dimensions_of_bonding": 3, "is_polar": false, "nearest_neighbours_Å": {"Ta–Ir": 2.8, "Ta–Nb": 2.8}, "neighbours": {"Ta1": "6 Nb (2 at 2.81, 2 at 2.82 and 2 at 2.84 Å), 2 Ir at 2.81 Å and 6 Ta (1 at 3.24, 4 at 3.25 and 1 at 3.29 Å)", "Ta2": "3 Ir (1 at 2.80 and 2 at 2.81 Å), 5 Nb (1 at 2.80, 3 at 2.82 and 1 at 2.84 Å) and 6 Ta at 3.22 to 3.30 Å", "Nb1": "8 Ta (4 at 2.82 and 4 at 2.84 Å) and 6 Nb (4 at 3.26 and 2 at 3.27 Å)", "Nb2": "8 Ta (4 at 2.81 and 4 at 2.82 Å), 4 Ir at 3.24 Å and 2 Nb at 3.27 Å", "Nb3": "8 Ta (2 at 2.80, 4 at 2.82 and 2 at 2.84 Å), 4 Nb (2 at 3.22 and 2 at 3.26 Å) and 2 Ir at 3.27 Å", "Ir": "8 Ta (2 at 2.80 and 6 at 2.81 Å), 2 Ir at 3.24 Å and 4 Nb (2 at 3.24 and 2 at 3.27 Å)"}, "lowest_mixture_of_other_formulas": [{"formula": "Ta3Ir", "space_group": "Pm-3n", "share_of_atoms": 0.667, "formation_energy_eV_per_atom": -0.542, "structure_is_by_analogy": true}, {"formula": "Nb", "share_of_atoms": 0.333}], "energy_above_that_mixture_meV_per_atom": 44}, "structure": {"cell": {"a": 4.584, "b": 13.771, "c": 6.534}, "sites": [["Ta", "4k", 0, 0, 0.2521], ["Ta", "8n", 0, 0.3323, 0.2523], ["Nb", "2b", 0.5, 0, 0], ["Nb", "2c", 0.5, 0, 0.5], ["Nb", "4i", 0, 0.1679, 0], ["Ir", "4j", 0, 0.1668, 0.5]], "relaxed_in": "r²SCAN", "before_relaxation": {"source": "a calculated one from the Alexandria database", "space_group": "Cmmm", "cell": {"a": 4.618, "b": 13.836, "c": 6.553}, "sites": [["Ta", "4k", 0, 0, 0.2513], ["Ta", "8n", 0, 0.3322, 0.2523], ["Nb", "2b", 0.5, 0, 0], ["Nb", "2c", 0.5, 0, 0.5], ["Nb", "4i", 0, 0.1679, 0], ["Ir", "4j", 0, 0.1654, 0.5]]}}, "notes_on_the_results": {"notes": ["DFT reaches this structure both by itself and after a learned potential has taken the relaxation's first steps. No distortion of lower symmetry was looked for, except any that an order of spins or orbitals brings, so the crystal may be unstable against one.", "No lower state came from starting with parallel or opposed spins."]}, "run_times": {"relaxation_and_ground_state": ["The learned potential PET-MAD, first guess at the structure, which DFT may not use (12 atoms): 13 s on 4 vCPUs (AMD EPYC).", "Our DFT code, r²SCAN single point, 11 runs (12 atoms): from 12 s (160 k-points, light settings) to 31 s (160 k-points, spin-polarised, light settings) on 4 vCPUs (AMD EPYC), summing to 3.6 min.", "Our DFT code, r²SCAN single point (24 atoms, 80 k-points, spin-polarised, light settings): 22 s on 16 vCPUs (AMD EPYC).", "Our DFT code, r²SCAN relaxation, 2 runs (12 atoms): 11 s (432 k-points, 4 steps) and 17 s (200 k-points, 7 steps) on 16 vCPUs (AMD EPYC).", "Our DFT code, r²SCAN relaxation (12 atoms, 72 k-points, 4 steps): 9 s on 4 vCPUs (AMD EPYC).", "Our DFT code, r²SCAN single point with band energies (12 atoms, 216 k-points, bands at 214 k-points): 15 s on 16 vCPUs (AMD EPYC).", "Our DFT code, r²SCAN single point with density of states (12 atoms, 135 k-points, 1,080-point k-mesh for the density of states): 8 s on 16 vCPUs (AMD EPYC).", "Our DFT code, r²SCAN+SOC single point with density of states (12 atoms, 135 k-points, 1,080-point k-mesh for the density of states): 25 s on 16 vCPUs (AMD EPYC).", "Together these used 42 vCPU-minutes."]}}